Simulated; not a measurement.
{"film": "amorphous In–Ga oxide (In:Ga = 3:1)", "defect": "one added H", "method": "Plane-wave PAW DFT in VASP 6.6.1, with the potentials In_d, Ga_d_GW, Zn, O and H, at 450 eV, in a periodic amorphous cell of about 72 metal atoms, made self-consistent at the one k-point (¼, ¼, ¼). Each run begins with a rough one in PBEsol, which in a charged cell gives a BRMIX warning, as it starts from neutral atoms. Every run is a single point at a structure that r²SCAN relaxed in our DFT code, in a cell that a learned potential had quenched. A defect's structure is a minimum from a search about one site. It needn't be the lowest there, nor its charge the stable one. The cell has one defect for about 100 O, and a uniform background cancels any charge. Its O are matched to the perfect film's by the least movement, which also names any vacant site, and a distance from the defect is from the nearest of that site and its H. r²SCAN and LAK are meta-GGAs, and HSE06 is a screened hybrid. A quadrupole coupling, as NMR sees it, is C_Q = eQV_zz/h, where V_zz is the largest principal value in size of the electric field gradient at the nucleus, with the atoms at rest and no spin. η is that tensor's asymmetry, from 0 to 1, and near 1 the sign of C_Q means little. Q is 2.85783 for ²H, −25.58 for ¹⁷O, 772 for ¹¹⁵In, 107 for ⁷¹Ga and 122 for ⁶⁷Zn, in mb (Pyykkö, Mol. Phys. 116, 1328, 2018), the last good to 8%. The cores are frozen, so their polarisation is left out. The atoms described are any H, any hydroxyl's O, the nearest metal to any H on metal and, where electrons are trapped, the nearby metal or pair of metals whose spheres gain most s electrons in r²SCAN. Beside an H, those must also match the metals that hold the electrons in our DFT code. If that leaves no O or no metal, the most changed one is added, which is that within 4 Å whose 1s level the defect moves most, up or down. In, Ga and Zn count as bonded to O within 2.65, 2.35 and 2.5 Å, and to H within 2.45, 2.2 and 2.25, and H to O within 1.3.", "film's_making": "The film is modelled by 8 cubic, periodic and stoichiometric cells of 180 atoms, with no surface and no hydrogen of their own. A learned potential cooled each from a melt, at 10 K/ps from 1,900 to 700 K, at no pressure. r²SCAN relaxed the cells to zero pressure, though a cube keeps a shear stress of about 1 GPa, and aged them: it put a vacancy (neutral, and +2) or a proton at each O, or a hydride beside each metal atom, relaxed, undid that and relaxed again, and kept any form that was over 0.04 eV lower with no O–O or metal–metal bond. A wider search can still find lower ones. A sputtered or ALD film isn't made so, and its structure may differ.", "known_errors": "Against PySCF's r²SCAN with all electrons in 11 small molecules, the gradients at In, Ga and Zn were on average 10 to 12% too small with the usual potentials, and 2 to 4% with semicore ones, which free the next s and p shells. With either they were about 4% too small at O, and 3% too large at H. In four cells of amorphous InGaZnO₄, semicore potentials raised In's by 10%, Ga's by 9% and Zn's by 4%. No value here is corrected for that. In five defects' cells with the usual potentials, a cutoff of 600 eV or four k-points moved an element's in r²SCAN by under 1% on average. No larger cell was tried, and no second code has repeated a film.", "lab_check": "Against seven measured couplings of Zn, Ga and O in crystalline oxides and hydroxides, r²SCAN's median miss was 20%, which misses our bar of 15%, LAK's 20% and HSE06's 18%. r²SCAN's were 20 to 26% too small at three Ga, 43% at the one Zn, and up to 17% too large at three O. With semicore potentials, which we tried afterwards, its median miss was 18%. We found none at In or H, or in a film.", "series": "Quadrupole couplings: added H atoms in amorphous In–Ga oxide (In:Ga = 3:1)", "cell": {"name": "cell 5, site 174", "atoms_with_no_defect": "In54 Ga18 O108", "side_Å": 13.21, "film's_density_g/cm³": 6.51}, "charge": "−1", "hydrogen_is": "a hydroxyl", "atoms_within_4_Å_of_the_defect_or_described_below,_by_their_numbers_in_this_cell,_xyz_in_Å": "H 180: 0.00 0.00 0.00; O 105: 0.33 -0.91 -0.18; O 119: -0.58 1.29 0.68; Ga 65: 0.12 -2.40 1.13; Ga 63: 0.80 1.92 1.76; In 43: 2.04 -1.21 -1.41; In 9: -2.08 0.30 1.80; O 128: -1.15 -1.52 2.26; O 129: -1.74 -1.30 -2.36; Ga 61: -2.33 -2.05 -0.83; O 99: -3.18 -0.70 0.15; In 13: -1.81 2.67 -0.54; O 126: 2.06 2.55 0.61; O 96: 1.52 -1.73 2.50; O 176: -0.46 2.61 -2.16; O 72: 1.50 -3.09 0.07; O 174: -1.16 -3.26 -0.14; O 86: 3.46 -0.79 0.03; O 98: 1.22 0.93 3.25; Ga 60: 3.08 -0.93 1.78; In 33: 1.19 3.37 -1.15; O 103: -3.12 1.44 -1.80; In 26: 2.49 0.90 -3.37", "about_this_form": ["Its H is bonded as at charge +1, and metals nearby trap the two further electrons. Except in Ga-rich films with no In, such forms nearly always lie over their site's form at +1 in HSE06, even with the Fermi level at the conduction edge.", "The film doesn't go back once this defect is undone, so its changes include a lasting rearrangement."], "nuclei": [{"nucleus": "²H of atom 180", "is": "a hydroxyl's H", "neighbours_(and_how_many_O_each_metal_has)": "nearest O at 0.987 and 1.56 Å; its O has Ga at 1.99 Å (6 O), In at 2.13 Å (4 O)", "C_Q_MHz": {"r²SCAN": 0.213, "LAK": 0.211, "HSE06": 0.214}, "η": {"r²SCAN": 0.09, "LAK": 0.09, "HSE06": 0.09}}, {"nucleus": "¹⁷O of atom 105", "is": "a hydroxyl's O", "neighbours_(and_how_many_O_each_metal_has)": "Ga at 1.99 Å (6 O), In at 2.13 Å (4 O); H at 0.987 Å", "from_the_defect_Å": 0.99, "in_the_perfect_film": "In at 2.00 Å (5 O), In at 2.08 Å (6 O), In at 2.22 Å (6 O)", "moved_from_there_Å": 2.83, "in_the_perfect_film_in_r²SCAN": {"C_Q_MHz": 5.03, "η": 0.38}, "C_Q_MHz": {"r²SCAN": 5.36, "LAK": 5.16, "HSE06": 5.54}, "η": {"r²SCAN": 0.54, "LAK": 0.66, "HSE06": 0.53}}, {"nucleus": "¹¹⁵In of atom 26", "is": "a metal with a share of the trapped electrons", "neighbours": "O at 2.14, 2.31, 2.31 and 2.45 Å; nearest metal In at 2.91 Å", "from_the_defect_Å": 4.28, "in_the_perfect_film": "O at 2.00, 2.07, 2.20, 2.21 and 2.25 Å; nearest metal Ga at 3.16 Å", "moved_from_there_Å": 0.37, "s_electrons_gained_in_r²SCAN": 0.16, "in_the_perfect_film_in_r²SCAN": {"C_Q_MHz": 322, "η": 0.83}, "C_Q_MHz": {"r²SCAN": 332, "LAK": -338, "HSE06": -351}, "η": {"r²SCAN": 0.99, "LAK": 0.97, "HSE06": 0.98}}, {"nucleus": "¹¹⁵In of atom 43", "is": "a metal with a share of the trapped electrons", "neighbours": "O at 2.07, 2.13, 2.15 and 2.45 Å; nearest metal In at 2.91 Å", "from_the_defect_Å": 2.76, "in_the_perfect_film": "O at 2.07, 2.08, 2.17, 2.22, 2.33 and 2.43 Å; nearest metal In at 3.15 Å", "moved_from_there_Å": 0.72, "s_electrons_gained_in_r²SCAN": 0.07, "in_the_perfect_film_in_r²SCAN": {"C_Q_MHz": 344, "η": 0.73}, "C_Q_MHz": {"r²SCAN": 225, "LAK": 227, "HSE06": 239}, "η": {"r²SCAN": 0.77, "LAK": 0.72, "HSE06": 0.75}}], "other_atoms_within_4_Å": {"columns": "the atom (and its neighbours), its distance from the defect in Å, C_Q in MHz in the perfect film in r²SCAN, the same here in r²SCAN, LAK and HSE06, and η here in r²SCAN", "rows": ["O 119 (In2Ga) 1.56 4.97 4.64 4.46 4.76 0.44", "Ga 65 (6 O, was 5 O) 2.66 -24.6 -22.5 -23.0 -23.2 0.37", "Ga 63 (4 O) 2.73 11.9 -12.5 -12.5 -13.1 0.45", "In 9 (6 O) 2.76 -216 -196 -195 -207 0.32", "O 128 (In3Ga) 2.96 2.55 -2.00 -1.85 -2.12 0.95", "O 129 (In2Ga) 3.21 5.15 5.06 4.63 5.32 0.33", "Ga 61 (4 O) 3.21 13.9 13.9 14.1 14.5 0.95", "O 99 (InGa2) 3.26 4.58 4.40 4.08 4.63 0.73", "In 13 (6 O) 3.27 -193 -163 -162 -172 0.50", "O 126 (In2Ga) 3.34 5.42 5.13 4.78 5.35 0.40", "O 96 (In2Ga2) 3.40 -3.17 -3.01 -2.95 -3.04 0.77", "O 176 (In3) 3.42 4.85 4.35 3.98 4.56 0.33", "O 72 (In3Ga) 3.44 -2.55 2.58 2.45 2.66 0.10", "O 174 (In2Ga2) 3.46 -2.91 -3.05 -2.92 -3.14 0.67", "O 86 (In2Ga) 3.54 4.20 4.72 4.33 4.89 0.48", "O 98 (In2Ga) 3.60 5.57 5.69 5.40 5.84 0.54", "Ga 60 (4 O) 3.68 24.1 23.8 23.9 24.8 0.20", "In 33 (5 O) 3.75 260 276 273 290 0.98", "O 103 (In3Ga) 3.88 2.44 2.47 2.33 2.57 0.45"]}, "run_times": ["r²SCAN ground state, with core levels and field gradients, in VASP, 2 runs (180 to 181 atoms): 562 to 655 s each on 16 vCPUs (AMD EPYC, Intel Xeon).", "LAK ground state, with core levels and field gradients, in VASP (181 atoms): 1,343 s on 16 vCPUs (AMD EPYC).", "HSE06 ground state, with core levels and field gradients, in VASP (181 atoms): 3,042 s on 16 vCPUs (AMD EPYC)."]}